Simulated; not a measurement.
{"formula": "SrCrF4", "space_group": "I4/mcm", "property": "dielectric response", "method": {"name": "r²SCAN+U (U = 1 eV on Cr) finite displacements for the vibrations and the Born charges, by forces and Berry phases, and HSE06 perturbation theory for the electronic permittivity, at 0 K, in its magnetic order", "program": "dft", "known_error": "In our tests of this method on magnetic insulators in which HSE06 gave a value, most of them with a U, the electronic permittivity was typically 5% from the measured one (12 crystals, whose mean errors reached 10%), and the static one typically 7% (15, many measured at room temperature, whose mean errors reached 21%)."}, "notes": ["Perturbation theory here doesn't take r²SCAN with spin, so the electronic permittivity is HSE06's, on the same structure.", "The indices and the reflectance, at normal incidence, hold well below the gap and above the vibrations, and the polarisability is by Clausius and Mossotti's relation. A single permittivity is a mean over directions, and the single index and the reflectance follow from the mean electronic permittivity. The principal indices are listed lowest first, and the birefringence is their spread.", "Tensors have x along a and y in the plane of a and b, and a Born tensor is that of the atom at its site's listed position, with a row for each direction of the field.", "The listed frequencies are harmonic, at Γ and transverse, with each degenerate set given once. Stability away from Γ wasn't calculated.", "The remaining notes are on the crystal's structure and ground state.", "In our tests on five chlorides and bromides, the gap in r²SCAN with a U was up to 1.5 eV too narrow. We have tested no fluoride, whose gap may be several eV too narrow.", "r²SCAN+U can choose the wrong magnetic order, or give one to a crystal that really has none.", "With a U, an order of the d orbitals can distort a crystal far more than it really does."], "caution": "The crystal's structure or ground state is in some doubt; see the notes after the results.", "structure": {"cell": {"a": 5.688, "c": 10.878}, "sites": [["Sr", "4a", 0, 0, 0.25], ["Cr", "4d", 0, 0.5, 0.5], ["F", "16l", 0.176, 0.676, 0.126]], "relaxed_in": "r²SCAN+U (U = 1 eV on Cr)", "starting_structure": "a calculated one from the Materials Project"}, "values": {"static_permittivity": 6.63, "electronic_permittivity": 2.24, "ionic_permittivity": 4.39, "refractive_index": 1.5, "principal_refractive_indices": [1.494, 1.499, 1.499], "birefringence": 0.005, "reflectance_below_the_gap": 0.04, "electronic_polarisability_Å3_per_formula_unit": 6.15, "static_permittivity_tensor": [[7.12, 0, 0], [0, 7.12, 0], [0, 0, 5.66]], "electronic_permittivity_tensor": [[2.25, 0, 0], [0, 2.25, 0], [0, 0, 2.23]], "born_charges_e": [{"site": "Sr", "mean": 2.48, "tensor": [[2.51, 0, 0], [0, 2.51, 0], [0, 0, 2.44]]}, {"site": "Cr", "mean": 2.11, "tensor": [[1.95, -0.52, 0], [-0.52, 1.95, 0], [0, 0, 2.43]]}, {"site": "F", "mean": -1.15, "tensor": [[-1.11, -0.1, -0.25], [-0.1, -1.11, -0.25], [-0.26, -0.26, -1.22]]}], "infrared_active_frequencies_cm-1": [108, 152, 167, 215, 233, 282, 467, 468], "permittivity_that_each_adds": [1.54, 0.5, 0.55, 0.28, 0.27, 0.66, 0.32, 0.28], "other_optical_frequencies_cm-1": [86, 112, 116, 180, 200, 214, 216, 220, 235, 256, 267, 317, 404, 460, 472, 475], "highest_polar_longitudinal_frequency_cm-1": 570}, "ground_state": {"method": "r²SCAN+U", "program": "dft", "energy_above_hull_meV_per_atom": 0, "magnetic_order": "ferromagnetic", "kind_of_order_is_decided_in_this_method": false}, "notes_on_the_results": {"notes": ["Of the 4.39 that the ions add to the mean permittivity, 1.54 comes from the vibration at 108 cm⁻¹ (kinetic energy 63% Cr and 37% F), 0.66 from that at 282 cm⁻¹ (83% F and 10% Sr) and 0.55 from that at 167 cm⁻¹ (86% F and 11% Sr). The polar vibrations' mean frequency, weighted by what each adds and taken over inverse squares, is 150 cm⁻¹.", "The lowest optical vibration's kinetic energy is 96% F, and the highest one's 100% F.", "The structure's symmetry forbids piezoelectricity.", "For comparison, the crystal was relaxed again and calculated wholly in PBEsol, with a U of 2.8 eV on Cr. Its volume there is 1.0% smaller. Its gap on the k-mesh is then 3.28 eV. That gives a mean electronic permittivity of 2.47 and a static one of 7.06, with the lowest vibration at 86 cm⁻¹. That relaxation, and any run in PBEsol with phonons or Berry phases, count in this record's times, but not in its values.", "The remaining notes are on the crystal's structure and ground state.", "The crystal's relaxation moved far from the starting structure.", "Learned potentials relaxed some other structures of this formula and put them higher, and DFT didn't calculate them, so one may still be lower.", "The lowest calculated mixture of competing phases rests on the fitted energy of Cr, with which that metal's compounds are usually off by 0.1 eV for each of its atoms, and seldom by over 0.3. Alloys and other metal-rich compounds of Cr are left out in r²SCAN+U, and one of them might lower the mixture.", "The magnetic order is undecided, since the lowest states are too close to rank with confidence.", "The gap depends on the order: in r²SCAN+U and on the same k-points, another state, with opposed spins and no net moment, has a gap that is 0.18 eV wider."]}, "run_times": {"this_property": ["r²SCAN+U finite-difference Γ-point phonons with their ground state (12 atoms, 75 k-points, spin-polarised): 49 s on 16 vCPUs (Intel Xeon).", "r²SCAN+U single point with Berry-phase polarisation, 9 runs (12 atoms, 4×4×4 k-mesh, spin-polarised): 12 to 43 s each on 4 vCPUs (Intel Xeon), summing to 4.2 min.", "HSE06 single point (12 atoms, 16 k-points, spin-polarised): 24 s on 16 vCPUs (AMD EPYC).", "HSE06 DFPT permittivity and Born charges with their ground state (12 atoms, 16 k-points, further k-points of its own for the field's response, spin-polarised): 3.2 min on 16 vCPUs (Intel Xeon).", "PBEsol+U single point, 5 runs (12 atoms, spin-polarised): from 8 s (75 k-points) to 14 s (245 k-points) on 4 vCPUs (AMD EPYC), summing to 47 s.", "PBEsol+U search for the lowest filling of the orbitals, 2 runs (12 atoms, 16 k-points, spin-polarised, light settings): 4 to 15 s each on 4 vCPUs (AMD EPYC).", "PBEsol+U relaxation (12 atoms, 75 k-points, spin-polarised, 5 steps): 14 s on 4 vCPUs (AMD EPYC).", "PBEsol+U single point with band energies, 2 runs (12 atoms, 245 k-points, spin-polarised): 16 s (bands at 8 k-points) and 24 s (bands at 40 k-points) on 4 vCPUs (AMD EPYC).", "PBEsol+U DFPT Γ-point phonons, permittivity and Born charges with their ground state (12 atoms, 75 k-points, further k-points of its own for the field's response, spin-polarised): 26 s on 16 vCPUs (AMD EPYC).", "Together these used 1.7 vCPU-hours."]}}